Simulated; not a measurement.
{"film": "amorphous In–Ga–Zn oxide (In:Ga:Zn = 2:3:1)", "defect": "an oxygen vacancy", "method": "Plane-wave PAW DFT in VASP 6.6.1, with the potentials In_d, Ga_d_GW, Zn, O and H, at 450 eV, in a periodic amorphous cell of about 72 metal atoms, made self-consistent at the one k-point (¼, ¼, ¼). Each run begins with a rough one in PBEsol, which in a charged cell gives a BRMIX warning, as it starts from neutral atoms. Every run is a single point at a structure that r²SCAN relaxed in our DFT code, in a cell that a learned potential had quenched. A defect's structure is a minimum from a search about one site. It needn't be the lowest there, nor its charge the stable one. The cell has one defect for about 100 O, and a uniform background cancels any charge. Its O are matched to the perfect film's by the least movement, which also names any vacant site, and a distance from the defect is from the nearest of that site and its H. r²SCAN and LAK are meta-GGAs, and HSE06 is a screened hybrid. A quadrupole coupling, as NMR sees it, is C_Q = eQV_zz/h, where V_zz is the largest principal value in size of the electric field gradient at the nucleus, with the atoms at rest and no spin. η is that tensor's asymmetry, from 0 to 1, and near 1 the sign of C_Q means little. Q is 2.85783 for ²H, −25.58 for ¹⁷O, 772 for ¹¹⁵In, 107 for ⁷¹Ga and 122 for ⁶⁷Zn, in mb (Pyykkö, Mol. Phys. 116, 1328, 2018), the last good to 8%. The cores are frozen, so their polarisation is left out. The atoms described are any H, any hydroxyl's O, the nearest metal to any H on metal and, where electrons are trapped, the nearby metal or pair of metals whose spheres gain most s electrons in r²SCAN. Beside an H, those must also match the metals that hold the electrons in our DFT code. If that leaves no O or no metal, the most changed one is added, which is that within 4 Å whose 1s level the defect moves most, up or down. In, Ga and Zn count as bonded to O within 2.65, 2.35 and 2.5 Å, and to H within 2.45, 2.2 and 2.25, and H to O within 1.3.", "film's_making": "The film is modelled by 8 cubic, periodic and stoichiometric cells of 174 atoms, with no surface and no hydrogen of their own. A learned potential cooled each from a melt, at 10 K/ps from 1,900 to 700 K, at no pressure. r²SCAN relaxed the cells to zero pressure, though a cube keeps a shear stress of about 1 GPa, and aged them: it put a vacancy (neutral, and +2) or a proton at each O, or a hydride beside each metal atom, relaxed, undid that and relaxed again, and kept any form that was over 0.04 eV lower with no O–O or metal–metal bond. A wider search can still find lower ones. A sputtered or ALD film isn't made so, and its structure may differ.", "known_errors": "Against PySCF's r²SCAN with all electrons in 11 small molecules, the gradients at In, Ga and Zn were on average 10 to 12% too small with the usual potentials, and 2 to 4% with semicore ones, which free the next s and p shells. With either they were about 4% too small at O, and 3% too large at H. In four cells of amorphous InGaZnO₄, semicore potentials raised In's by 10%, Ga's by 9% and Zn's by 4%. No value here is corrected for that. In five defects' cells with the usual potentials, a cutoff of 600 eV or four k-points moved an element's in r²SCAN by under 1% on average. No larger cell was tried, and no second code has repeated a film.", "lab_check": "Against seven measured couplings of Zn, Ga and O in crystalline oxides and hydroxides, r²SCAN's median miss was 20%, which misses our bar of 15%, LAK's 20% and HSE06's 18%. r²SCAN's were 20 to 26% too small at three Ga, 43% at the one Zn, and up to 17% too large at three O. With semicore potentials, which we tried afterwards, its median miss was 18%. We found none at In or H, or in a film.", "series": "Quadrupole couplings: oxygen vacancies in amorphous In–Ga–Zn oxide (In:Ga:Zn = 2:3:1)", "cell": {"name": "cell 5, site 98", "atoms_with_no_defect": "In24 Ga36 Zn12 O102", "side_Å": 12.95, "film's_density_g/cm³": 5.81}, "charge": "0", "metals_about_the_vacant_site_in_the_perfect_film": "In3", "atoms_within_4_Å_of_the_defect_or_described_below,_by_their_numbers_in_this_cell,_xyz_in_Å": "the vacant site: 0.00 0.00 0.00; In 11: 1.34 -1.01 -0.56; In 3: 0.79 0.12 1.86; In 0: -2.24 0.73 -0.85; O 117: 1.44 0.23 -2.30; O 162: -1.96 -1.27 -1.65; O 123: -1.41 2.54 0.07; O 154: 0.59 -2.88 0.11; O 163: -2.64 0.52 1.41; O 125: -0.31 -1.45 2.76; O 169: -1.28 1.11 -2.74; O 147: 2.91 -1.50 0.85; Zn 64: -1.64 2.17 2.03; O 111: 0.07 1.81 2.87; Ga 32: 0.40 1.63 -3.03; Zn 67: -2.23 -0.91 2.68; O 127: 1.89 2.94 0.94; Zn 70: 0.32 3.62 -0.24; In 23: -1.29 -3.24 -1.08; O 144: -2.09 -2.95 0.93; O 136: 1.19 2.95 -1.98; Zn 62: 2.77 1.77 -1.83; O 101: 2.91 -1.85 -1.83", "nuclei": [{"nucleus": "¹⁷O of atom 147", "is": "the most changed O within 4 Å", "neighbours_(and_how_many_O_each_metal_has)": "Ga at 1.81 Å (4 O), In at 2.14 Å (5 O), In at 2.17 Å (4 O)", "from_the_defect_Å": 3.38, "in_the_perfect_film": "Ga at 1.87 Å (4 O), In at 2.25 Å (5 O), In at 2.25 Å (5 O), In at 2.41 Å (6 O)", "moved_from_there_Å": 0.46, "in_the_perfect_film_in_r²SCAN": {"C_Q_MHz": 3.91, "η": 0.14}, "C_Q_MHz": {"r²SCAN": 4.21, "LAK": 3.91, "HSE06": 4.43}, "η": {"r²SCAN": 0.47, "LAK": 0.47, "HSE06": 0.5}}, {"nucleus": "¹¹⁵In of atom 3", "is": "a metal with a share of the trapped electrons", "neighbours": "O at 2.10, 2.12 and 2.15 Å; nearest metal In at 2.72 Å", "from_the_defect_Å": 2.02, "in_the_perfect_film": "O at 2.05, 2.09, 2.10, 2.16 and 2.25 Å; nearest metal Ga at 2.96 Å", "moved_from_there_Å": 0.19, "s_electrons_gained_in_r²SCAN": 0.16, "in_the_perfect_film_in_r²SCAN": {"C_Q_MHz": 182, "η": 0.97}, "C_Q_MHz": {"r²SCAN": -292, "LAK": -308, "HSE06": -314}, "η": {"r²SCAN": 0.76, "LAK": 0.71, "HSE06": 0.73}}, {"nucleus": "¹¹⁵In of atom 11", "is": "a metal with a share of the trapped electrons", "neighbours": "O at 2.13, 2.14, 2.17 and 2.19 Å; nearest metal In at 2.72 Å", "from_the_defect_Å": 1.77, "in_the_perfect_film": "O at 2.08, 2.11, 2.13, 2.13, 2.38 and 2.41 Å; nearest metal Ga at 3.05 Å", "moved_from_there_Å": 0.68, "s_electrons_gained_in_r²SCAN": 0.09, "in_the_perfect_film_in_r²SCAN": {"C_Q_MHz": 389, "η": 0.07}, "C_Q_MHz": {"r²SCAN": 267, "LAK": 272, "HSE06": 284}, "η": {"r²SCAN": 0.19, "LAK": 0.25, "HSE06": 0.2}}], "other_atoms_within_4_Å": {"columns": "the atom (and its neighbours), its distance from the defect in Å, C_Q in MHz in the perfect film in r²SCAN, the same here in r²SCAN, LAK and HSE06, and η here in r²SCAN", "rows": ["In 0 (6 O) 2.51 -102 210 208 222 0.26", "O 117 (InGa2Zn) 2.72 -2.12 2.01 1.77 2.14 0.67", "O 162 (In2Ga) 2.86 5.16 6.25 5.84 6.52 0.28", "O 123 (In2Zn2) 2.91 2.05 2.54 2.47 2.65 0.20", "O 154 (In4) 2.94 4.42 3.93 3.76 4.10 0.31", "O 163 (InGaZn2) 3.04 -2.24 -1.96 -1.87 -2.01 0.90", "O 125 (In3Zn) 3.13 0.91 1.29 1.26 1.37 0.70", "O 169 (In2Ga) 3.23 5.26 5.23 4.86 5.47 0.38", "Zn 64 (5 O) 3.39 -10.6 -12.1 -12.4 -12.4 0.92", "O 111 (InGaZn) 3.39 4.22 3.63 3.38 3.82 0.60", "Ga 32 (4 O) 3.47 -19.6 -18.3 -18.3 -19.1 0.94", "Zn 67 (4 O) 3.60 17.0 17.3 17.7 17.7 0.54", "O 127 (Ga2Zn) 3.62 4.82 5.03 4.79 5.20 0.52", "Zn 70 (5 O) 3.64 -8.9 9.0 9.2 9.1 0.84", "In 23 (6 O) 3.65 147 122 122 128 0.53", "O 144 (In2Ga) 3.73 4.10 -4.02 -3.81 4.24 0.98", "O 136 (GaZn3) 3.75 -2.01 -1.74 -1.62 -1.89 0.59", "Zn 62 (4 O) 3.77 26.5 29.7 30.2 30.2 0.39", "O 101 (InGa2) 3.90 4.62 4.16 3.81 4.39 0.72"]}, "run_times": ["r²SCAN ground state, with core levels and field gradients, in VASP, 2 runs (173 to 174 atoms): 768 to 771 s each on 16 vCPUs (AMD EPYC, Intel Xeon).", "LAK ground state, with core levels and field gradients, in VASP (173 atoms): 932 s on 16 vCPUs (AMD EPYC).", "HSE06 ground state, with core levels and field gradients, in VASP (173 atoms): 4,004 s on 16 vCPUs (AMD EPYC)."]}